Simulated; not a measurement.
{"formula": "Ca2Cr2O7", "space_group": "C2/m", "property": "magnetocrystalline anisotropy and orbital moments", "method": {"name": "r²SCAN with spin–orbit coupling, by second variation with a local stand-in for r²SCAN's exchange–correlation kernel in the spins' response", "program": "dft", "known_error": "Our tests hardly cover such a crystal, and so don't give its error."}, "notes": ["Orbital moments are means over a site's atoms, within atomic spheres, in second variation, and positive where parallel to the atom's spin.", "The finest k-mesh has 384 points, with 175 empty bands and a smearing of 0.05 eV.", "The anisotropy is for 0 K, and includes the dipolar energy. We haven't tested the orbital moments against measurements.", "An element's sites are numbered as they come in the structure.", "The remaining notes are on the crystal's structure and ground state.", "r²SCAN+U can choose the wrong magnetic order, or give one to a crystal that really has none."], "caution": "Some of these results are doubtful; see the notes after them.", "structure": {"cell": {"a": 7.112, "b": 9.314, "c": 4.917, "beta": 101.72}, "sites": [["Ca", "4g", 0, 0.3068, 0], ["Cr", "4i", 0.2229, 0, 0.4102], ["O", "2c", 0, 0, 0.5], ["O", "4i", 0.3817, 0, 0.7135], ["O", "8j", 0.2365, 0.1493, 0.2227]], "relaxed_in": "r²SCAN+U (U = 1 eV on Cr)", "starting_structure": "a calculated one from the Alexandria database"}, "values": {"anisotropy_constant_MJ_per_m3": 0.0077, "anisotropy_energy_meV_per_magnetic_atom": 0.0038, "easy_axis": "b", "hard_axis": "[1 0 −0.46]", "direction_is_clear_of_the_known_error": false, "orbital_moments_μB": {"spins along b": {"Cr": -0.022}, "spins along [0.34 0 1]": {"Cr": -0.022}}}, "ground_state": {"method": "r²SCAN+U", "program": "dft", "energy_above_hull_meV_per_atom": 91, "magnetic_order": "antiferromagnetic"}, "notes_on_the_results": {"notes": ["In the calculated order, spins are parallel out to 3.86 Å, and opposed in all of the Cr–Cr pairs at 4.60 Å and in all at 4.74 Å. The real crystal's pattern can be another.", "These values may be far off, even in sign, since it is an insulator whose Cr has 0 of one spin's d orbitals, and none of the other's, over 80% full.", "Spin–orbit coupling is added to the collinear state by second variation. In r²SCAN the spin moments within atomic spheres are Cr ±0.75, O1 ±0.10 μB. This calculation leaves out the U, so its moments and gap differ from the ground state's. Without spin–orbit coupling, and on a rough k-mesh, the gap is about 0.4 eV.", "The easiest direction comes out as b. Spins along [0.34 0 1] cost 0.0038 meV per magnetic atom more, and along [1 0 −0.46], the hardest, 0.0597. The barrier between the first two is K = 0.0077 MJ/m³. K is less than semilocal functionals usually miss by in an insulator, so which direction is easier isn't settled.", "In meV per magnetic atom, the energy along [0.34 0 1] less that along b is made of +0.0043 from spin–orbit coupling in second variation and −0.0005 from the dipolar fields of every atom's moment, an anion's too (without a sample's shape). Half the change in each element's spin–orbit energy is Ca −0.0002, Cr +0.0051, O −0.0004. That splits what two elements cause together equally between them, and would add up to the first part if second order were exact.", "The DFT code's own check of how the spins respond is poor here, so second variation may be far off a self-consistent result.", "The remaining notes are on the crystal's structure and ground state.", "Another structure of this formula, one built by analogy with a form of Ca₂V₂O₇, in space group P-1, lies 36 meV per atom below the crystal.", "In its magnetic order, a distortion shifts atoms by up to 0.01 Å, which is averaged out in the structure that is given.", "In our tests on oxides of tetravalent or pentavalent Cr, so narrow a gap in r²SCAN with a U was typically a quarter of HSE06's. So it may be several times too narrow, though the only one that we could set against measurement was too wide."]}, "run_times": {"this_property": ["r²SCAN single point with force-theorem magnetic anisotropy, 2 runs (22 atoms, 48 k-points, spin-polarised): 64 s and 3.7 min (384-point k-mesh for the non-self-consistent bands) on 16 vCPUs (AMD EPYC).", "pymatgen, Ewald sums of magnetic dipoles: 1 s on 4 vCPUs (AMD EPYC).", "Together these used 76 vCPU-minutes."]}}